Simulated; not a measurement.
{"formula": "Ni2RuZnN", "space_group": "P4/mmm", "property": "magnetic moments under pressure", "method": {"name": "r²SCAN, from cells of slightly less and more volume with the shape and atoms relaxed, at 0 K", "program": "dft", "known_error": "In our tests of r²SCAN on three strongly magnetic metals, the net moment's fall with pressure was within 12% of the measured one in two of them, but three times too small in YFe₂, and in 29 crystals whose d ln m/d ln V was 1 or more, another meta-GGA found no magnetic order in half, and typically differed by a factor of two in the rest."}, "caution": "The crystal's structure or ground state is in some doubt; see the notes after the results.", "structure": {"cell": {"a": 3.772, "c": 3.91}, "sites": [["Ni", "2e", 0, 0.5, 0.5], ["Ru", "1a", 0, 0, 0], ["Zn", "1c", 0.5, 0.5, 0], ["N", "1b", 0, 0, 0.5]], "relaxed_in": "r²SCAN", "starting_structure": "a calculated one from the Alexandria database"}, "values": {"log_moment_slope_with_log_volume": 4.58, "hydrostatic_bulk_modulus_GPa": 229}, "ground_state": {"method": "r²SCAN", "program": "dft", "energy_above_hull_meV_per_atom": 60, "magnetic_order": "ferromagnetic", "kind_of_order_is_decided_in_this_method": false}, "notes_on_the_results": {"notes": ["With 2% less and more volume (steps of 0.02 in ln V), and the shape and atoms relaxed, in the same magnetic order, the pressure changes by +4.80 and −4.36 GPa, which is a bulk modulus of 229 GPa. Each 1% of volume changes a by 0.38% and c by 0.24%.", "The integral of the spin density's size, which is 0.07 μB per atom, changes by −8.54% when squeezed and by +9.76% when stretched, so d ln m/d ln V is 4.58. The net moment changes by −0.022 and +0.025 μB per formula unit.", "The remaining notes are on the crystal's structure and ground state.", "The magnetic order is undecided, since the lowest states are too close to rank with confidence. DFT often gives a metal weak moments that the real one lacks, so this one's may not be real."]}, "run_times": {"this_property": ["r²SCAN relaxation in a fixed cell, 5 runs (5 atoms, 1,458 k-points, spin-polarised, 1 step): 9 to 28 s each on 16 vCPUs (Intel Xeon), summing to 77 s."]}}